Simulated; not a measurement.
{"title": "Mo dissolved in V₂N", "series": ["Guests in V₂N, between the sites", "Guests in V₂N, on the V site", "Mo in conducting nitrides, between the sites", "Mo in conducting nitrides, on a metal's site"], "method": "Plane-wave PAW DFT in our DFT code, in a neutral periodic cell of the ideal crystal, of fixed size, at 0 K, with no zero-point energy or spin–orbit coupling. The learned potential PET-MAD-S 1.6 proposed starting structures, and gives none of the values. r²SCAN relaxed them with quicker settings: a 2×2×2 k-mesh, a smearing of 0.2 eV, coarser grids, larger cores for a host's late metals, and plane waves that fade out around 390 eV. r²SCAN's energies are single points at those structures, on a 6×6×6 mesh (interpolated from a coarser one) with that cutoff at 510 eV and a search for lower electronic and magnetic states, and are extrapolated from a smearing of 0.1 eV to none. PBEsol, RPBE and optB86b-vdW gave single points on the coarse mesh, with spin only where r²SCAN has moments and with those structures stretched to each one's own lattice, and take r²SCAN's correction for the mesh.", "definitions": "A solution energy is that of putting one guest atom in the crystal, and is positive where that costs energy. The guest comes from body-centred cubic Mo. A removed host atom goes to a reservoir at either of two limits. Each is where the host meets that pure element (body-centred cubic V; N₂ gas) or, if that comes first, where the other element's vacancies cost nothing. Each method has its own limits, which are named as in r²SCAN. These are outer bounds, which ignore antisites, the host's other compounds and any that the guest would form. A relaxation volume is by how much the defect would swell the crystal at a fixed shape (which the bulk modulus also assumes), from the cell's pressure. The strain energy is roughly what that swelling would take off the solution energy, and hasn't been taken off. A route's highest saddle includes the making of any vacancy, and so is its activation energy in equilibrium, along its easiest direction. Routes and sites that aren't listed aren't compared, and may be lower.", "known_errors": "These solution energies haven't been checked against measurements. Interstitials' barriers in compounds haven't been checked against measurements. In compounds, activation energies were on average 51% off the measured ones, and 9 of 10 were too high. That misses our mark for the values. In tests, a final mesh 1.6 times as dense moved 9 solution energies by 0.03 eV on average (0.9% of their size, and 0.06 eV at most). Cells of twice the size moved 15 solution energies by 0.05 eV on average (1.4% of their size, and 0.19 eV at most). VASP in our DFT code's place moved 9 solution energies by 0.01 eV on average (0.3% of their size, and 0.03 eV at most).", "doubts": ["Some of these results are doubtful; see the notes after them."], "host": {"name": "V₂N", "structure": "ε-Fe₂N type, a hexagonal metal with half its octahedral holes filled", "space_group": "P-31m (162)", "r²SCAN lattice constants, Å": [4.876, 4.876, 4.515], "r²SCAN bulk modulus, GPa": 287, "supercell": "108 sites, at least 10.75 Å from their images", "formation energy, eV per atom": {"r²SCAN": -1.1, "PBEsol": -1.12, "RPBE": -0.85, "optB86b-vdW": -1.1}, "r²SCAN mean Bader charges, e": {"V": 0.89, "N": -1.79}, "r²SCAN chemical potentials, in eV from the pure elements'": {"V-rich": {"V": 0.0, "N": -3.29}, "N-rich": {"V": -1.64, "N": 0.0}}}, "sites": {"on the V site": {"solution energy, eV": {"against pure V": {"r²SCAN": 1.22, "PBEsol": 1.1, "RPBE": 1.06, "optB86b-vdW": 1.09}, "V-rich": {"r²SCAN": 1.22, "PBEsol": 1.1, "RPBE": 1.06, "optB86b-vdW": 1.09}, "N-rich": {"r²SCAN": -0.42, "PBEsol": -0.58, "RPBE": -0.21, "optB86b-vdW": -0.55}}, "agreement": "r²SCAN, PBEsol, RPBE and optB86b-vdW put its value against pure V from 1.06 to 1.22 eV, a spread of 13% of r²SCAN's value.", "in r²SCAN": {"guest's nearest atoms' distances, Å": {"N": [2.03, 2.06, 2.06]}, "guest's Bader charge, e": 0.36, "guest's Bader volume, Å³": 15.3, "guest's moment, μB": 0.0, "relaxation volume, Å³": 3.0, "those distances in the perfect crystal, Å": {"N": [1.98, 1.98, 1.98]}, "guest's distance from the site, Å": 0.02, "largest move of a host atom, Å": 0.07, "strain energy of the fixed cell, eV": 0.01, "atoms around the guest (x y z from it, Å)": "N -0.84 1.45 1.15; N -0.83 -1.45 -1.20; N 1.67 0.00 -1.21; V 0.81 -1.40 2.21; V -1.64 -0.01 2.23; V 0.83 1.42 2.23; V -2.43 -1.40 -0.01; V 2.43 1.41 -0.01; V -0.02 -2.82 -0.02; V 2.45 -1.40 -0.02; V 0.81 -1.40 -2.33; V -2.47 1.41 0.00; V 0.01 2.84 0.00; V -1.64 -0.02 -2.32; V 0.84 1.41 -2.32; N 1.62 -2.81 1.10; N -3.25 0.00 -1.16; N 1.63 2.81 -1.16"}}, "added, as an interstitial": {"solution energy, eV": {"r²SCAN": 6.42, "PBEsol": 6.37, "RPBE": 6.12, "optB86b-vdW": 6.12}, "agreement": "r²SCAN, PBEsol, RPBE and optB86b-vdW put it from 6.12 to 6.42 eV, a spread of 5% of r²SCAN's value.", "in r²SCAN": {"form": "The guest lies off the sites, 1.11 Å from the nearest. Empty or shared sites: N (1.1 Å from the guest), V (1.3 Å from the guest). An atom of V (2.1 Å from the guest) lies off the sites, 1.95 Å from an atom of N. An atom of N (3.2 Å from the guest) lies off the sites, 1.95 Å from an atom of V.", "guest's nearest atoms' distances, Å": {"V": [2.1, 2.17, 2.29, 2.65, 2.69, 2.7]}, "guest's Bader charge, e": -0.89, "guest's Bader volume, Å³": 17.9, "guest's moment, μB": 0.0, "relaxation volume, Å³": 19.2, "atoms around the guest (x y z from it, Å)": "V -0.64 -1.97 -0.39; V -0.66 2.06 0.05; V 2.24 0.42 -0.21; V -1.43 0.29 2.21; V 1.03 -1.23 2.16; V -1.39 0.19 -2.31; V 1.08 -1.18 -2.32; N -2.27 -1.25 -1.24; V 1.05 1.64 2.12; V 1.03 1.61 -2.27; V -2.97 0.23 -0.08; N 0.28 -2.75 1.15; N -2.27 1.69 1.10; N 2.72 -1.20 -1.20; N 0.25 0.22 3.20; V 1.89 -2.61 -0.06; N 0.27 3.13 -1.24; N 2.73 1.71 1.11; N 0.23 0.22 -3.45", "strain energy of the fixed cell, eV": 0.3}}}, "compared": {"V-rich": {"lowest of these sites": {"r²SCAN": "V site", "PBEsol": "V site", "RPBE": "V site", "optB86b-vdW": "V site"}, "each route's highest saddle over the guest on its lowest site, eV": {"as an interstitial": {"r²SCAN": 6.43, "PBEsol": 6.45, "RPBE": 6.24, "optB86b-vdW": 6.16}, "by V vacancies": {"r²SCAN": 5.25, "PBEsol": 5.51, "RPBE": 4.84, "optB86b-vdW": 5.27}}, "lowest of these routes": {"r²SCAN": "by V vacancies", "PBEsol": "by V vacancies", "RPBE": "by V vacancies", "optB86b-vdW": "by V vacancies"}}, "N-rich": {"lowest of these sites": {"r²SCAN": "V site", "PBEsol": "V site", "RPBE": "V site", "optB86b-vdW": "V site"}, "each route's highest saddle over the guest on its lowest site, eV": {"as an interstitial": {"r²SCAN": 8.07, "PBEsol": 8.14, "RPBE": 7.51, "optB86b-vdW": 7.8}, "by V vacancies": {"r²SCAN": 3.61, "PBEsol": 3.82, "RPBE": 3.57, "optB86b-vdW": 3.62}}, "lowest of these routes": {"r²SCAN": "by V vacancies", "PBEsol": "by V vacancies", "RPBE": "by V vacancies", "optB86b-vdW": "by V vacancies"}}}, "notes_on_the_results": {"doubts": ["The route by V vacancies has doubts, which its own record lists."]}, "run_times": ["r²SCAN relaxation of the perfect supercell, in our DFT code (108 atoms): 55 s on 16 vCPUs (AMD EPYC).", "r²SCAN single points at the full cutoff, on the fine mesh with a search for lower electronic states, and on the coarse mesh, in our DFT code, 9 runs (108 to 109 atoms): 657 to 2,732 s each on 16 vCPUs (AMD EPYC, Intel Xeon).", "single points in PBEsol, RPBE, optB86b-vdW, in our DFT code, 3 runs (108 to 109 atoms): 103 to 1,657 s each on 8 vCPUs (AMD EPYC, AMD EPYC 9755).", "relaxations of a reference crystal or molecule in each functional, in our DFT code, 8 runs (1 to 9 atoms): 6 to 49 s each on 8 vCPUs (AMD EPYC).", "a search for single sites' forms with the learned potential PET-MAD-S 1.6, which only proposes structures (108 atoms): 56 s on 4 vCPUs (AMD EPYC).", "r²SCAN relaxations of one site, in our DFT code (108 atoms): 154 s on 8 vCPUs (AMD EPYC).", "a search for forms and paths with the learned potential PET-MAD-S 1.6, which only proposes structures (109 atoms): 2,246 s on 8 vCPUs (AMD EPYC).", "a stretch of the search for the lowest path, which is many r²SCAN relaxations and elastic bands, in our DFT code, 7 runs (109 atoms): 2,166 to 3,434 s each on 16 vCPUs (AMD EPYC, Intel Xeon).", "single points in HSE06, in our DFT code (109 atoms): 53 s on one H100."]}